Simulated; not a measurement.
{"formula": "CsLaCdSe3", "space_group": "Cmcm", "property": "electric field gradients and quadrupole couplings", "method": {"name": "r²SCAN+rVV10", "program": "dft", "known_error": "In our tests on 74 crystals, 83 quadrupole couplings of various elements lay typically 10% from the measured ones, and within 25% four times in five, though small ones can be far off."}, "notes": ["The gradients are for atoms at rest. Vzz is the tensor's principal value of largest size. A coupling is the size of eQVzz/h, for the isotope's tabulated quadrupole moment Q (Stone, IAEA, INDC(NDS)-0833, 2021). A site's number counts its element's sites in the structure's order.", "The remaining notes are on the crystal's structure and ground state.", "The gap in r²SCAN+rVV10 is typically 20 to 30% too narrow, by our tests."], "caution": "Some of these results are doubtful; see the notes after them.", "structure": {"cell": {"a": 4.434, "b": 15.673, "c": 11.533}, "sites": [["Cs", "4c", 0, 0.2575, 0.25], ["La", "4a", 0, 0, 0], ["Cd", "4c", 0, 0.5407, 0.25], ["Se", "4c", 0, 0.9397, 0.25], ["Se", "8f", 0, 0.3751, 0.5549]], "relaxed_in": "r²SCAN+rVV10", "starting_structure": "a calculated one, made by putting other elements into a structure from the Materials Project or the Crystallography Open Database and relaxing it with the learned potential PET-OMat"}, "values": {"sites": {"Cs": {"Vzz_1e21_V_per_m2": 2.72, "asymmetry": 0.34, "isotope": "133Cs", "quadrupole_coupling_size_MHz": 0.226, "highest_NQR_line_MHz": 0.048}, "La": {"Vzz_1e21_V_per_m2": 4.75, "asymmetry": 0.92, "Vzz_axis": "towards a neighbouring Se", "isotope": "139La", "quadrupole_coupling_size_MHz": 23.7, "highest_NQR_line_MHz": 4.61}, "Cd": {"Vzz_1e21_V_per_m2": -7.95, "asymmetry": 0.03}, "Se1": {"Vzz_1e21_V_per_m2": -12.6, "asymmetry": 0.99}, "Se2": {"Vzz_1e21_V_per_m2": 19.1, "asymmetry": 0.02}}}, "ground_state": {"method": "r²SCAN+rVV10", "program": "dft", "energy_above_hull_meV_per_atom": 0, "magnetic_order": "none"}, "notes_on_the_results": {"notes": ["Where the asymmetry is near 1, Vzz's sign and axis say little."]}, "run_times": {"this_property": ["r²SCAN+rVV10 single point with electric field gradients (12 atoms, 120 k-points): 44 s on 4 vCPUs (Intel Xeon)."]}}